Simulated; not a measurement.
{"formula": "PaTe2Br2", "space_group": "C2/m", "property": "orbital make-up of the electronic states", "method": {"name": "r²SCAN+rVV10, with Löwdin's projections of the states", "program": "our DFT code", "known_error": "In our tests on 61 crystals, our DFT code and VASP agreed within 0.05 eV on a centre and 1 point on a share nine times in ten, but another choice of orbitals often changes a share by 10 to 60% of itself, and typically moves a centre by 0.1 eV, or by 0.3 for an early metal's d and 0.7 for a metal's p."}, "notes": ["Our DFT code projects the states on free atoms' orbitals, made orthogonal by Löwdin's method, and our own script averages over energy, so counts and shares are approximate.", "A shell's centre is the mean energy of the middle 80% of its filled states, over all its element's atoms, and its marks are the means around their 10% and 90% points. Its count includes its share of the bonds, so a formally empty shell has one too.", "Energies are from the Fermi level, and states are counted down to −12 eV, or −17 for Pa 6d, Te 5s, Te 5p and Br 4p. A shell may have gaps between its marks, so its centre is a mean and needn't be a level. Weight in a distant band can pull a mark far out, and the centre too.", "In reality the 5f states of Pa are much changed by spin–orbit coupling and by correlation, which are left out, so their figures are only a rough guide.", "Densities of states are of both spins, and are converged to about 5%, except beside narrow peaks and in dips. Those at the Fermi level are averaged over about 0.1 eV, so beside a steep edge they take in its tail.", "The rest of the states lies in shells that aren't named, such as most elements' outer s, or in no orbital, as between the atoms. Most metals' empty p shells aren't projected on, so their neighbours' counts and shares take in part of that weight.", "The d shell of Pa is wide enough to take in part of the neighbours' states, so its weight in the filled states and at the Fermi level can be too high.", "These states are calculated without spin–orbit coupling, which would split Br 4p and Te 5p.", "The remaining notes are on the crystal's structure and ground state.", "Few compounds of Pa have been made, so a missing competing phase is likelier than usual.", "A partly filled 5f shell has several states in r²SCAN, and a calculation can end in one that is up to 0.1 eV per atom above the lowest, with another gap and another ranking of the magnetic orders. In our tests, r²SCAN's volumes for metals with moments on uranium, plutonium or americium ran from 6% too small to 15% too large.", "The ground state's moments on protactinium are the spins alone, without the orbital moments that spin–orbit coupling brings. The real moments on protactinium, and their order, may be quite different, and in many such metals they vanish.", "DFT can miss strong correlation in the 5f bands of protactinium, so the real states at the Fermi level may be quite different.", "Without a U, r²SCAN+rVV10 can turn an insulating oxide or halide with moments into a metal.", "r²SCAN+rVV10 can give a metal moments that are too large, or that the real one lacks, and can choose the wrong order."], "caution": "The crystal's structure or ground state is in some doubt; see the notes after the results.", "values": {"filled_shells": {"Pa 6d": {"electrons_per_atom": 2.6, "centre_eV": null, "lower_mark_eV": null, "upper_mark_eV": -1.6}, "Pa 5f": {"electrons_per_atom": 1.8, "centre_eV": -1.57, "lower_mark_eV": -4.2, "upper_mark_eV": -0.2}, "Te 5s": {"electrons_per_atom": 1.8, "centre_eV": -11.14, "lower_mark_eV": -12.4, "upper_mark_eV": -7.2}, "Te 5p": {"electrons_per_atom": 4.1, "centre_eV": -2.69, "lower_mark_eV": -5.3, "upper_mark_eV": -1.2}, "Br 4p": {"electrons_per_atom": 5.2, "centre_eV": -4.15, "lower_mark_eV": -5.3, "upper_mark_eV": -2.7}}, "states_at_the_fermi_level_per_eV_per_atom": 0.39, "mean_states_per_eV_per_atom_in_ranges_from_the_fermi_level": {"−1.5 to 0 eV": 0.36, "−0.3 to 0 eV": 0.23, "0 to 0.3 eV": 0.39, "0 to 1.5 eV": 1.79}, "shares_at_the_fermi_level_percent": {"Pa 5f": 72, "Te 5p": 19, "Pa 6d": 3, "Br 4p": 3, "Te 5s": 1, "the rest": 1}, "states_at_the_fermi_level_per_eV_per_atom_of_its_element": {"Pa 6d": 0.067, "Pa 5f": 1.4, "Te 5s": 0.014, "Te 5p": 0.18, "Br 4p": 0.031}}, "structure": {"cell": {"a": 7.125, "b": 13.644, "c": 7.298, "beta": 113.29}, "sites": [["Pa", "4g", 0, 0.141, 0], ["Te", "4i", 0.1343, 0, 0.3689], ["Te", "4i", 0.3753, 0, 0.134], ["Br", "8j", 0.2152, 0.2158, 0.7526]], "relaxed_in": "r²SCAN+rVV10", "starting_structure": "a calculated one from the Alexandria database"}, "ground_state": {"method": "r²SCAN+rVV10", "program": "our DFT code", "energy_above_hull_meV_per_atom": 3, "magnetic_order": "antiferromagnetic"}, "notes_on_the_results": {"notes": ["Part of Pa 6d lies far down, among the s bands, which pull its lower mark down to −13.4 eV, and can pull its centre too, which comes out at −4.74 eV, so neither is given as a value.", "Within 1.5 eV of the Fermi level the density of states, per eV and atom and averaged over about 0.1 eV, is highest (3.88) at +1.10 eV. It stays above half of that from +0.78 to +1.28 eV. Within 1.5 eV of the Fermi level it is lowest (0.15) at −0.30 eV.", "The remaining notes are on the crystal's structure and ground state.", "In its magnetic order, a distortion strains the crystal by up to 0.2% and shifts atoms by up to 0.02 Å, which is averaged out in the structure that is given.", "Spin–orbit coupling takes the ground state's density of states at the Fermi level from 0.39 to 0.48 per eV per atom."]}, "run_times": {"this_property": ["Our DFT code, r²SCAN+rVV10 single point with density of states (20 atoms, 100 k-points, 486-point k-mesh for the density of states, spin-polarised): 6.2 min on 16 vCPUs (Intel Xeon)."]}}